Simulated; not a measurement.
{"formula": "YSc2S3", "space_group": "P-3m1", "property": "relaxed structure and formation energy", "method": {"name": "r²SCAN", "program": "dft", "known_error": "On compounds other than oxides and halides in our tests, it missed measured formation enthalpies by 0.06 eV per atom and volumes by 1.6% on average. Its competing phases and elements may have used any of our builds. Put on one zero, their energies agreed within 0.13 meV per atom in nine of ten, but about one magnetic run in fifty ended in another state."}, "notes": ["A learned potential took the relaxation's first steps, and DFT finished it. No distortion of lower symmetry was looked for, except any that an order of spins or orbitals brings, so the crystal may be unstable against one.", "The hull is built from a list of measured and predicted phases of these elements, in the same method. Most of those were relaxed by a learned potential and then loosely by DFT, which in a few left the potential's cell as it was.", "In our tests the cohesive energies of 22 transition metals missed by 0.4 eV per atom on average, and a compound carries its elements' errors in proportion.", "The states at the Fermi level are averaged over about 0.1 eV.", "A label such as S1 counts that element's sites, in the structure's order.", "The formation energy is relative to hcp Y (ferromagnetic in r²SCAN, unlike the real metal; the moments lower that metal by about 40 meV per Y atom), hcp Sc (ferromagnetic in r²SCAN, unlike the real metal; the moments lower that metal by about 40 meV per Sc atom) and orthorhombic S₈.", "Our list of phases has no other structure of this formula, so none was compared."], "structure": {"cell": {"a": 3.761, "c": 9.208}, "sites": [["Y", "1a", 0, 0, 0], ["Sc", "2d", "1/3", "2/3", 0.3398], ["S", "1b", 0, 0, 0.5], ["S", "2d", "1/3", "2/3", 0.8186]], "relaxed_in": "r²SCAN", "before_relaxation": {"source": "a calculated one from the Open Quantum Materials Database", "space_group": "P-3m1", "cell": {"a": 3.756, "c": 9.249}, "sites": [["Y", "1a", 0, 0, 0], ["Sc", "2d", "1/3", "2/3", 0.34], ["S", "1b", 0, 0, 0.5], ["S", "2d", "1/3", "2/3", 0.8181]]}}, "values": {"formation_energy_eV_per_atom": -2.147, "energy_above_hull_meV_per_atom": 23, "cohesive_energy_eV_per_atom": 5.65, "band_gap_eV": 0.0, "states_at_fermi_level_per_eV_per_atom": 0.49, "unenhanced_sommerfeld_coefficient_mJ_per_K2_per_mol_of_atoms": 1.16, "density_g_per_cm3": 4.05, "volume_Å3_per_atom": 18.8, "magnetic_order": "none", "dimensions_of_bonding": 3, "is_polar": false, "nearest_neighbours_Å": {"Sc–S": 2.62, "Y–S": 2.74}, "neighbours": {"Y": "6 S at 2.74 Å [YS₆ octahedron, angles 87 to 93°]", "Sc": "6 S (3 at 2.62 and 3 at 2.63 Å) and 9 Sc (3 at 3.66 and 6 at 3.76 Å) [ScS₆ octahedron]", "S1": "6 Sc at 2.63 Å", "S2": "3 Sc at 2.62 Å and 3 Y at 2.74 Å"}, "shortest_distances_of_other_pairs_Å": {"Y–Y": 3.76, "Y–Sc": 3.81}, "lowest_mixture_of_other_formulas": [{"formula": "ScS", "space_group": "P6_3/mmc", "share_of_atoms": 0.667, "formation_energy_eV_per_atom": -2.123, "structure_is_by_analogy": true}, {"formula": "YS", "space_group": "Fm-3m", "share_of_atoms": 0.333, "formation_energy_eV_per_atom": -2.264, "structure_is_from": "the Materials Project"}], "energy_above_that_mixture_meV_per_atom": 23}, "notes_on_the_results": {"notes": ["Through its 6 S, Y shares edges with 6 Y and 6 Sc, and corners with 6 Sc. Through its 6 S, Sc shares edges with 3 Y and 9 Sc, and corners with 3 Y and 3 Sc (Sc–S–Sc 180°).", "The relaxed crystal is itself among the listed phases, one from OQMD.", "No lower state came from starting with parallel or opposed spins."]}, "run_times": {"relaxation_and_ground_state": ["The learned potential PET-MAD, first guess at the structure, which DFT may not use (6 atoms): 11 s on 4 vCPUs (AMD EPYC).", "r²SCAN single point, 9 runs: from 6 s (6 atoms, 72 k-points, spin-polarised) to 20 s (12 atoms, 200 k-points, spin-polarised, light settings) on 4 vCPUs (AMD EPYC), summing to 98 s.", "r²SCAN single point, 2 runs (12 atoms, 200 k-points, spin-polarised, light settings): 7 to 14 s each on 16 vCPUs (AMD EPYC).", "r²SCAN relaxation (6 atoms, 400 k-points, 5 steps): 13 s on 4 vCPUs (AMD EPYC).", "r²SCAN relaxation (6 atoms, 882 k-points, 4 steps): 7 s on 16 vCPUs (AMD EPYC).", "r²SCAN single point with band energies (6 atoms, 540 k-points, bands at 202 k-points): 12 s on 4 vCPUs (AMD EPYC).", "Together these used 16 vCPU-minutes."]}}